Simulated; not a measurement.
{"title": "NH₂* + H* → NH₃(g), at two neighbouring top atoms (In–NH₂ and In–H) on otherwise H-covered InN(0001)", "sort": "recombinative desorption", "process": "epitaxy on InN from the vapour, or its doping, pretreatment or contamination", "equation": "NH₂* + H* → NH₃(g)", "surface": "H-covered InN(0001): the face that ends in In. Three top atoms in four bear H, except at the reacting site. The site is two neighbouring top atoms (In and In), of which the first bears NH₂ and the second H. In the equation, * marks a group on the surface.", "series": [{"series": "recombinative desorption, as the crystal changes (reaction: NH₂* + H* → NH₃(g); face: (0001); cover of the other sites: H; site: two neighbouring top atoms)", "what_changes": "the crystal", "here": "InN, at two neighbouring top atoms (In–NH₂ and In–H), with one top atom in four uncovered"}, {"series": "recombinative desorption, as the reaction changes (crystal: InN; face: (0001); cover of the other sites: H; site: two neighbouring top atoms)", "what_changes": "the reaction", "here": "NH₂* + H* → NH₃(g), at two neighbouring top atoms (In–NH₂ and In–H), with one top atom in four uncovered"}, {"series": "recombinative desorption, as the face changes (reaction: NH₂* + H* → NH₃(g); crystal: InN; cover of the other sites: H)", "what_changes": "the face", "here": "(0001), at two neighbouring top atoms (In–NH₂ and In–H), with one top atom in four uncovered"}], "method": {"slab": "The slab has 8 atomic layers, and was built at the bulk's r²SCAN+rVV10 lattice constants. Its lowest two layers are held, as is the underside's ending of H on three dangling bonds in four and BF₃ on the fourth. The top's reconstruction and cover were chosen, and weren't tested against others. For this record DFT relaxed all but the 45 held atoms of the slab's 128 (In₄₈B₃N₄₉H₁₉F₉), in a periodic cell of 12.25 by 12.25 Å at 120° (1.30 nm²) that is 27.5 Å high.", "dft": "Plane-wave PAW DFT in our DFT code, with a cutoff of 570 eV (around which the plane waves fade out), a 2×2 mesh of k-points shifted from Γ by 0.5 and 0.5 of a step, Gaussian smearing of 0.02 eV and a dipole correction. Each gas is one molecule in a box, at the same cutoff. Structures were converged on r²SCAN+rVV10's own forces, to 0.03 eV/Å unless a doubt says otherwise, by our optimiser, in which a learned potential only chooses the next point. Each energy is then a single point with a search for lower electronic states, magnetic ones included. The values in HSE06-D3(BJ), rev-vdW-DF2 and RPBE are such single points on r²SCAN+rVV10's structures, and not those methods' own minima or saddles. RPBE has no dispersion term, so can put a state that dispersion binds, as it does a large adsorbed molecule, far too high.", "search": "Paths were searched with the potential PET-MAD (PET-MAD-S 1.6, learned from r²SCAN without spin), with D3(BJ) added. From 1 choice of reacting atoms it relaxed 97 poses with the bonds half made, tried to climb from 3 of them to saddles, and drove the bonds from 10 other starts, and found 7 paths, repeats included. One of the lowest paths was then tried in DFT. Each saddle has a negative curvature in DFT, and was followed down on both sides. A lower path, or another reaction altogether, may exist.", "zero_point_terms": "They are harmonic, from the vibrations of 12 atoms at and around the reacting bonds, with all the others held. Each is for r²SCAN+rVV10's own states, and needn't suit a method whose value is between others."}, "known_errors": ["This sort of step missed our check against measurements. Against 6 measured barriers to the desorption of H₂ from Si, Ge and diamond, and of HCl and HBr from Ge, with zero-point terms added and the lowest of our mechanisms for each, r²SCAN+rVV10 was off by 0.33 eV on average (15% of their mean size), and too high in 4. On the same structures the error was 0.34 eV (15%) in HSE06-D3(BJ), 0.43 eV (19%) in rev-vdW-DF2, 0.49 eV (21%) in RPBE. Of 8 differences over 0.3 eV between those cases, r²SCAN+rVV10 had the right sign in 8, and was off by 0.63 eV (39%) on average. Most of the references rest on desorption peaks with an assumed prefactor, and are uncertain by about 15%. The largest misses, on diamond, are each for one mechanism. ", "In 94 random steps of this kind, a second search with two to four times the tries found a path more than 0.1 eV lower, or one with no barrier, in 6, where barriers averaged 1.0 eV. Six slower ones hadn't ended, and neither search can find a mechanism that wasn't among its routes.", "On our structures, mostly of non-metals, VASP's single points repeated 133 of r²SCAN+rVV10's barriers to 0.008 eV on average (1% of their mean size), and 159 reaction energies to 0.012 eV (1%). A finer k-mesh moved such values by under 0.01 eV on average (under 1%), and by 0.17 eV at most.", "Energies are electronic ones, extrapolated to no smearing, with no zero-point, thermal or entropy terms and no spin–orbit coupling. They hold for this slab and coverage, and the slab's size wasn't varied for this case."], "doubts": ["Some of these results are doubtful; see the notes after them."], "reacting_bonds": {"site_and_mechanism": "the two groups join and leave", "bonds_to_form": ["N126–H125"], "bonds_to_break": ["In3–H125"], "bonds_free_to_break_or_stay": ["In6–N126"]}, "outcome": "One saddle was found on the path. The path's largest rise is from the path's end to the products apart.", "values": [{"quantity": "barrier", "definition": "The energy of the saddle less that of the surface before the step.", "eV": {"r²SCAN+rVV10": 1.32, "HSE06-D3(BJ)": 1.38, "rev-vdW-DF2": 1.13, "RPBE": 1.1}, "agreement": "The slab's 3 methods with dispersion span 0.25 eV, or 19% of r²SCAN+rVV10's value.", "zero_point_term_to_add_eV": {"r²SCAN+rVV10": -0.08}}, {"quantity": "reverse barrier", "definition": "The energy of the saddle less that of the path's end.", "eV": {"r²SCAN+rVV10": 1.47, "HSE06-D3(BJ)": 1.48, "rev-vdW-DF2": 1.46, "RPBE": 1.41}, "agreement": "The slab's 3 methods with dispersion span 0.02 eV, or 1% of r²SCAN+rVV10's value.", "zero_point_term_to_add_eV": {"r²SCAN+rVV10": -0.22}}, {"quantity": "largest rise", "definition": "Each method's own largest rise from one state to a later one, between the reactants and the products, among the states that it calculated. In r²SCAN+rVV10 it's from the path's end to the products apart.", "eV": {"r²SCAN+rVV10": 1.47, "HSE06-D3(BJ)": 1.44, "rev-vdW-DF2": 1.25, "RPBE": 1.1}, "agreement": "The slab's 3 methods with dispersion span 0.22 eV, or 15% of r²SCAN+rVV10's value.", "zero_point_term_to_add_eV": {"r²SCAN+rVV10": -0.11}}, {"quantity": "reaction energy", "definition": "The energy of the products apart less that of the surface before the step. It's negative where the step releases energy. The surface after is the lowest of 2 relaxed forms.", "eV": {"r²SCAN+rVV10": 1.32, "HSE06-D3(BJ)": 1.35, "rev-vdW-DF2": 0.92, "RPBE": 0.53}, "agreement": "The slab's 3 methods with dispersion agree on the sign, and span 0.43 eV, or 33% of r²SCAN+rVV10's value. RPBE, without dispersion, has the same sign as r²SCAN+rVV10.", "zero_point_term_to_add_eV": {"r²SCAN+rVV10": 0.02}}, {"quantity": "reaction energy before anything leaves", "definition": "The energy of the path's end less that of the surface before the step.", "eV": {"r²SCAN+rVV10": -0.15, "HSE06-D3(BJ)": -0.1, "rev-vdW-DF2": -0.33, "RPBE": -0.31}, "agreement": "The slab's 3 methods with dispersion agree on the sign, and span 0.23 eV, or 153% of r²SCAN+rVV10's value. RPBE, without dispersion, has the same sign as r²SCAN+rVV10.", "zero_point_term_to_add_eV": {"r²SCAN+rVV10": 0.13}}, {"quantity": "desorption energy of what leaves", "definition": "The energy of the products apart less that of the path's end. It includes the surface's relaxation afterwards, and no barrier to it was searched for.", "eV": {"r²SCAN+rVV10": 1.47, "HSE06-D3(BJ)": 1.44, "rev-vdW-DF2": 1.25, "RPBE": 0.84}, "agreement": "The slab's 3 methods with dispersion agree on the sign, and span 0.22 eV, or 15% of r²SCAN+rVV10's value. RPBE, without dispersion, has the same sign as r²SCAN+rVV10.", "zero_point_term_to_add_eV": {"r²SCAN+rVV10": -0.11}}], "rate_constants": {"about": "log₁₀ of rates in s⁻¹ over one saddle at one site, by harmonic transition-state theory. Each takes its method's energies, and r²SCAN+rVV10's quantum vibrations of the atoms that the zero-point terms cover, with those under 50 cm⁻¹ raised to that. The spread is that of the methods with dispersion. It isn't the whole error, since tunnelling, other paths, anharmonic motion and the other atoms' entropy are left out. None is given where a barrier is too low for the theory, or from a molecule that the method binds by under 3kT. They haven't been checked against measurements, and aren't rates of growth or etching.", "tables": [{"of": "From the surface before the step over the saddle. Another stretch of the step rises by more than this barrier, so the whole step can be slower.", "rates": [{"celsius": 400, "log10_per_second": {"r²SCAN+rVV10": 4.2, "HSE06-D3(BJ)": 3.7, "rev-vdW-DF2": 5.6, "RPBE": 5.8}, "spread_in_decades": 1.9}, {"celsius": 550, "log10_per_second": {"r²SCAN+rVV10": 6.0, "HSE06-D3(BJ)": 5.6, "rev-vdW-DF2": 7.1, "RPBE": 7.3}, "spread_in_decades": 1.5}, {"celsius": 700, "log10_per_second": {"r²SCAN+rVV10": 7.2, "HSE06-D3(BJ)": 6.9, "rev-vdW-DF2": 8.2, "RPBE": 8.3}, "spread_in_decades": 1.3}]}, {"of": "Backwards from the path's end over the saddle. The molecule can desorb instead, so this doesn't rank gases by how readily they react.", "rates": [{"celsius": 400, "log10_per_second": {"r²SCAN+rVV10": 2.7, "HSE06-D3(BJ)": 2.5, "rev-vdW-DF2": 2.7, "RPBE": 3.1}, "spread_in_decades": 0.2}, {"celsius": 550, "log10_per_second": {"r²SCAN+rVV10": 4.4, "HSE06-D3(BJ)": 4.3, "rev-vdW-DF2": 4.5, "RPBE": 4.7}, "spread_in_decades": 0.2}, {"celsius": 700, "log10_per_second": {"r²SCAN+rVV10": 5.6, "HSE06-D3(BJ)": 5.6, "rev-vdW-DF2": 5.7, "RPBE": 5.9}, "spread_in_decades": 0.1}]}]}, "states": {"about": "All of these are r²SCAN+rVV10's, unless a key names another method. An atom's number is its place in the cell, and a bonded neighbour is any atom within about 1.3 times the sum of the covalent radii, which at a saddle can be a mere contact. Energies count from the surface before the step, with any arriving gas far away. An imaginary wavenumber is from DFT's curvature along a direction that the optimiser's model gave, so its size is a lower limit. Stiff vibrations are the harmonic ones above 1300 cm⁻¹, of the atoms around the reacting bonds alone. Atoms' moments are Hirshfeld's. A slab's gap and edges are those of the whole thin slab at its k-points, surface states and underside included, so they aren't the material's own. Those points omit Γ, so they can overstate even the slab's gap, and serve only to compare states. Where a molecule has no bound empty level, its LUMO is a state of its box. The dipole is the whole cell's, and is positive where its positive end is on top.", "in_order": [{"state": "the surface before the step", "is": "a minimum", "energy_eV": 0.0, "lengths_Å": {"N126–H125": 3.05, "In3–H125": 1.74, "In6–N126": 2.28}, "stiff_vibrations_per_cm": [1537, 1740, 3423, 3519], "bonded_neighbours_Å": {"In3": "H125 1.74, N13 2.18, N15 2.19, N17 2.19", "In6": "N16 2.14, N17 2.15, N20 2.19, N126 2.28", "H125": "In3 1.74", "N126": "H128 1.02, H127 1.02, In6 2.28, In1 2.28"}, "bader_charges_e": {"In3": 1.41, "In6": 1.57, "H125": -0.37, "N126": -1.27}, "gap_eV": {"r²SCAN+rVV10": 1.36, "HSE06-D3(BJ)": 1.98}, "band_edges_from_the_vacuum_eV": {"r²SCAN+rVV10": {"highest_filled": -6.23, "lowest_empty": -4.87}, "HSE06-D3(BJ)": {"highest_filled": -6.67, "lowest_empty": -4.68}}, "dipole_e_Å": 1.06}, {"state": "the path's start", "is": "a minimum", "energy_eV": 0.0, "lengths_Å": {"N126–H125": 3.05, "In3–H125": 1.74, "In6–N126": 2.28}}, {"state": "the saddle", "is": "a saddle", "energy_eV": 1.32, "lengths_Å": {"N126–H125": 1.69, "In3–H125": 1.86, "In6–N126": 3.91}, "angles_deg": {"In3–H125–N126": 137, "In6–N126–H125": 65}, "imaginary_wavenumber_per_cm": 944, "stiff_vibrations_per_cm": [1539, 3449, 3544], "bonded_neighbours_Å": {"In3": "H125 1.86, N15 2.21, N13 2.24, N17 2.25", "In6": "N17 2.09, N16 2.10, N20 2.12", "H125": "In3 1.86", "N126": "H128 1.02, H127 1.02, In1 2.13"}, "bader_charges_e": {"In3": 1.15, "In6": 1.47, "H125": -0.05, "N126": -1.17}, "gap_eV": {"r²SCAN+rVV10": 0.48, "HSE06-D3(BJ)": 0.8}, "dipole_e_Å": 1.08}, {"state": "the path's end", "is": "a minimum", "energy_eV": -0.15, "lengths_Å": {"N126–H125": 1.02, "In3–H125": 3.9, "In6–N126": 4.51}, "stiff_vibrations_per_cm": [1630, 1637, 3387, 3497, 3547], "bonded_neighbours_Å": {"In3": "N13 2.18, N15 2.18, N17 2.19", "In6": "N16 2.10, N17 2.10, N20 2.12", "H125": "N126 1.02", "N126": "H125 1.02, H127 1.02, H128 1.02, In1 2.30"}, "bader_charges_e": {"In3": 1.05, "In6": 1.42, "H125": 0.41, "N126": -1.15}, "moments_muB": {"cell": -1.0, "In3": -0.45}, "gap_eV": {"r²SCAN+rVV10": 0.0, "HSE06-D3(BJ)": 0.29}, "dipole_e_Å": 1.63}, {"state": "the surface after the step", "is": "a minimum", "bonded_neighbours_Å": {"In3": "N13 2.13, N15 2.13, N17 2.14", "In6": "N16 2.11, N17 2.12, N20 2.12"}, "bader_charges_e": {"In3": 1.29, "In6": 1.38}, "gap_eV": {"r²SCAN+rVV10": 0.41, "HSE06-D3(BJ)": 0.51}, "band_edges_from_the_vacuum_eV": {"r²SCAN+rVV10": {"highest_filled": -4.63, "lowest_empty": -4.22}, "HSE06-D3(BJ)": {"highest_filled": -4.52, "lowest_empty": -4.01}}, "dipole_e_Å": 1.23}, {"state": "the leaving gas", "is": "a molecule of NH₃", "lengths_Å": {"N126–H125": 1.01}, "stiff_vibrations_per_cm": [1668, 1670, 3472, 3592, 3593], "bonded_neighbours_Å": {"H125": "N126 1.01", "N126": "H127 1.01, H125 1.01, H128 1.01"}, "bader_charges_e": {"H125": 0.35, "N126": -1.05}, "homo_lumo_gap_eV": {"r²SCAN+rVV10": 6.23, "HSE06-D3(BJ)": 6.76}}]}, "structures": {"about": "Positions in Å of the reacting groups and the atoms that hold them, with the vacuum along +z. The slab is periodic in its plane, so two bonded atoms may be printed a cell apart. The minima and saddles are r²SCAN+rVV10's.", "the path's start": "In1 4.08 0.15 17.21; In3 0.98 1.76 17.38; In6 4.06 3.36 17.20; N13 2.02 0.02 16.58; N15 -1.03 1.73 16.54; N16 5.23 1.77 16.36; N17 2.02 3.52 16.57; N20 5.08 5.22 16.65; H125 0.87 1.81 19.11; N126 3.91 1.76 18.82; H127 4.75 1.76 19.38; H128 3.12 1.75 19.46", "the saddle": "In1 4.03 -0.01 17.27; In3 1.06 1.74 17.51; In6 4.05 3.51 16.87; N13 2.01 -0.03 16.52; N15 -0.96 1.74 16.62; N16 5.13 1.74 16.55; N17 1.99 3.55 16.55; N20 5.14 5.31 16.56; H125 2.15 1.38 18.98; N126 3.55 0.47 19.29; H127 4.27 0.90 19.87; H128 3.16 -0.30 19.82", "the path's end": "In1 4.08 -0.03 17.12; In3 1.05 1.77 17.35; In6 4.06 3.51 16.95; N13 2.02 -0.01 16.58; N15 -1.00 1.72 16.60; N16 5.14 1.75 16.57; N17 1.99 3.58 16.57; N20 5.15 5.29 16.58; H125 3.46 0.08 19.91; N126 4.27 -0.27 19.40; H127 5.10 0.19 19.76; H128 4.35 -1.26 19.61"}, "notes_on_the_results": {"doubts": ["As relaxed, the surface differs from the surface as it was built and described: it has gained 1 In–N bond.", "In the path's end the total moment doesn't fit the number of electrons, since levels are partly filled. That is no true spin state of one reacting site.", "The single point of the path's end has a force of 0.23 eV/Å, where the run that made its structure had 0.02.", "The program warned of the electronic state or energy of the path's end (changed spin, uncompensated moments)."]}, "run_times": ["relaxations with the learned potential PET-MAD and D3(BJ) (128 atoms): 89 s on 8 vCPUs (Intel Xeon).", "search for the step's paths with the learned potential PET-MAD and D3(BJ) (128 atoms): 3,027 s on 16 vCPUs (AMD EPYC).", "r²SCAN+rVV10 relaxation in our DFT code, with the learned potential PET-MAD choosing the steps, 3 runs (124 to 128 atoms): 118 to 1,187 s each on 16 vCPUs (AMD EPYC, Intel Xeon, Intel Xeon 6975P-C).", "r²SCAN+rVV10 single point in our DFT code, with a search for lower electronic states, 7 runs (124 to 128 atoms): 228 to 1,135 s each on 16 vCPUs (AMD EPYC, Intel Xeon).", "r²SCAN+rVV10 search for saddles and their ends in our DFT code, with the learned potential PET-MAD choosing the steps (128 atoms): 5,159 s on 16 vCPUs (Intel Xeon).", "r²SCAN+rVV10 relaxation of a molecule in our DFT code, with the learned potential PET-MAD choosing the steps (4 atoms): 32 s on 8 vCPUs (Intel Xeon).", "r²SCAN+rVV10 single point of a molecule in our DFT code, with a search for lower electronic states (4 atoms): 26 s on 8 vCPUs (Intel Xeon).", "rev-vdW-DF2 single point of a molecule in our DFT code, with a search for lower electronic states (4 atoms): 14 s on 8 vCPUs (AMD EPYC).", "RPBE single point of a molecule in our DFT code, with a search for lower electronic states (4 atoms): 7 s on 8 vCPUs (AMD EPYC 9755).", "HSE06-D3(BJ) single point of a molecule in our DFT code, with a search for lower electronic states (4 atoms): 19 s on 8 vCPUs (AMD EPYC 9755).", "rev-vdW-DF2 single point in our DFT code, with a search for lower electronic states (128 atoms): 276 s on 16 vCPUs (Intel Xeon).", "RPBE single point in our DFT code, with a search for lower electronic states (128 atoms): 93 s on 16 vCPUs (AMD EPYC).", "HSE06-D3(BJ) single point in our DFT code, with a search for lower electronic states (128 atoms): 32 s on one H100.", "rev-vdW-DF2 single points on 3 structures in our DFT code, with a search for lower electronic states (128 atoms): 602 s on 16 vCPUs (AMD EPYC).", "RPBE single points on 3 structures in our DFT code, with a search for lower electronic states (128 atoms): 1,170 s on 16 vCPUs (Intel Xeon).", "HSE06-D3(BJ) single points on 3 structures in our DFT code, with a search for lower electronic states (128 atoms): 175 s on one H100.", "r²SCAN+rVV10 force constants by finite differences in our DFT code, 4 runs (124 to 128 atoms): 860 to 6,570 s each on 16 vCPUs (AMD EPYC, Intel Xeon, Intel Xeon 6975P-C).", "r²SCAN+rVV10 force constants by finite differences in our DFT code (4 atoms): 57 s on 8 vCPUs (AMD EPYC)."]}